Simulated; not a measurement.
{"material": "amorphous Co₆₀Y₂₂Fe₁₈", "nominal_atomic_percent": {"Co": 60.0, "Fe": 18.0, "Y": 22.0}, "how_its_cells_were_made": "The learned potential PET-OMat-S 1.0 cooled 4 melts of about 100 atoms (starting temperature 1600 to 1700 K) at 12 to 13 K/ps, with its pressure corrected to DFT's, to 45% of their starting temperature, and then to 300 K in a few ps. VASP, in r²SCAN at one k-point, with collinear spin from a ferromagnetic start, then relaxed each glass's atoms and volume at 0 K. So fast a quench leaves more disorder than a real glass has, and the composition may really crystallise or unmix.", "cell": "Number 4 of 4. One cell's values scatter about the glass's.", "atoms_in_the_cell": {"Co": 60, "Fe": 18, "Y": 22}, "structure": {"method": "A learned potential's quench, relaxed in r²SCAN by VASP.", "cubic_cell_side_angstrom": 11.472, "positions_angstrom": {"Co": [[5.42, 3.58, 10.11], [5.23, 5.21, 5.18], [7.05, 9.0, 9.86], [4.92, 5.39, 0.08], [7.65, 9.79, 7.35], [10.06, 5.39, 5.94], [2.62, 11.22, 4.11], [0.75, 9.39, 7.18], [6.66, 7.08, 4.44], [0.95, 1.5, 3.63], [11.21, 5.06, 7.96], [4.62, 10.93, 0.18], [9.59, 4.32, 9.59], [10.4, 9.36, 4.93], [6.35, 0.1, 3.95], [7.4, 3.45, 8.7], [10.82, 7.14, 4.58], [7.49, 5.28, 6.0], [4.08, 1.34, 10.2], [2.56, 4.49, 4.85], [1.5, 3.69, 2.93], [8.8, 5.79, 7.82], [3.1, 7.13, 4.99], [3.26, 1.12, 7.99], [6.79, 4.43, 3.56], [0.48, 4.98, 10.32], [10.48, 2.64, 3.08], [0.54, 11.28, 5.67], [8.85, 8.16, 3.36], [9.04, 4.27, 2.15], [0.81, 5.19, 1.39], [1.68, 1.5, 9.92], [2.59, 5.82, 11.09], [7.82, 9.61, 4.87], [6.1, 3.78, 1.27], [5.37, 2.15, 8.17], [11.36, 10.31, 0.74], [8.74, 8.17, 8.53], [6.91, 10.85, 11.2], [9.8, 5.51, 0.15], [9.35, 10.3, 2.63], [9.06, 1.93, 9.75], [6.69, 11.38, 6.13], [5.51, 4.53, 7.71], [10.29, 6.45, 2.19], [5.19, 1.65, 0.81], [4.02, 3.21, 6.3], [8.74, 5.92, 4.05], [4.51, 11.32, 2.55], [9.03, 3.66, 4.58], [2.72, 10.7, 6.59], [9.13, 0.24, 0.06], [4.58, 0.73, 5.95], [4.28, 5.62, 9.36], [3.56, 5.71, 6.75], [10.54, 0.63, 1.98], [0.32, 10.7, 3.39], [10.28, 6.68, 9.55], [3.12, 8.47, 6.93], [8.06, 3.69, 11.33]], "Fe": [[11.05, 4.84, 3.75], [8.58, 7.6, 5.95], [6.74, 1.61, 10.44], [11.16, 8.62, 2.64], [10.76, 7.5, 7.15], [11.23, 2.69, 8.88], [9.93, 10.01, 7.13], [10.93, 9.14, 9.21], [7.67, 1.1, 7.95], [1.27, 6.6, 3.35], [10.08, 0.92, 7.73], [0.94, 0.68, 7.83], [10.99, 0.17, 10.06], [1.39, 8.79, 4.95], [2.4, 1.48, 5.76], [8.59, 10.79, 9.33], [1.14, 6.09, 5.95], [9.23, 3.32, 7.26]], "Y": [[6.75, 2.67, 5.72], [2.71, 9.03, 2.33], [0.22, 3.04, 5.9], [3.03, 3.42, 0.36], [5.29, 10.73, 8.56], [7.24, 5.99, 10.0], [5.86, 7.39, 7.33], [1.78, 6.99, 8.67], [4.8, 9.47, 4.97], [6.54, 9.53, 2.12], [2.01, 0.51, 1.25], [0.66, 7.64, 0.16], [4.22, 2.41, 3.54], [9.18, 8.75, 0.13], [7.28, 6.34, 1.72], [2.16, 10.26, 9.77], [2.49, 3.71, 8.47], [10.94, 2.8, 0.32], [4.05, 5.83, 2.64], [4.65, 8.08, 10.95], [9.37, 0.62, 4.93], [7.75, 1.64, 2.06]]}}, "density": {"method": "The volume that VASP's r²SCAN gave after the learned potential's quench.", "known_error": "Against 31 measured amorphous metals it was 3% high on average, and its root-mean-square error in a change was 9%.", "g_per_cm3": 7.15}}